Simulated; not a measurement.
{"formula": "AgRh(SO4)2", "space_group": "C2/m", "property": "relaxed structure and formation energy", "method": {"name": "r²SCAN", "program": "dft", "known_error": "On oxides and halides in our tests, it missed measured formation enthalpies by 0.07 eV per atom and volumes by 1% on average. Its competing phases and elements may have used any of our builds. Put on one zero, their energies agreed within 0.13 meV per atom in nine of ten, but about one magnetic run in fifty ended in another state."}, "notes": ["The hull is built from a list of measured and predicted phases of these elements, in the same method. Most of those were relaxed by a learned potential and then loosely by DFT, which in a few left the potential's cell as it was.", "In our tests the cohesive energies of 22 transition metals missed by 0.4 eV per atom on average, and a compound carries its elements' errors in proportion.", "A label such as O1 counts that element's sites, in the structure's order.", "Through its 6 O, Ag shares edges with 2 Rh, and corners with 6 S. Through its 6 O, Rh shares edges with 2 Ag, and corners with 6 S. Through its 4 O, S shares corners with 3 Ag and 3 Rh.", "The formation energy is relative to fcc Ag, fcc Rh, orthorhombic S₈ and O₂ molecules.", "Our list of phases has no other structure of this formula, so none was compared.", "The relaxed crystal is itself among the listed phases, one from the Materials Project.", "r²SCAN puts Cu's and Ag's filled d levels too high, so such a compound's gap is typically 0.8 to 1.5 eV too narrow, and can close."], "caution": "Some of these results are doubtful; see the notes after them.", "structure": {"cell": {"a": 7.941, "b": 5.17, "c": 7.276, "beta": 93.01}, "sites": [["Ag", "2a", 0, 0, 0], ["Rh", "2c", 0, 0, 0.5], ["S", "4i", 0.3664, 0, 0.7134], ["O", "4i", 0.2534, 0, 0.5452], ["O", "4i", 0.2878, 0, 0.8874], ["O", "8j", 0.0211, 0.2646, 0.2943]], "relaxed_in": "r²SCAN", "before_relaxation": {"source": "a calculated one from the Materials Project", "space_group": "C2/m", "cell": {"a": 8.083, "b": 5.198, "c": 7.514, "beta": 93.51}, "sites": [["Ag", "2a", 0, 0, 0], ["Rh", "2c", 0, 0, 0.5], ["S", "4i", 0.3663, 0, 0.7115], ["O", "4i", 0.2521, 0, 0.5482], ["O", "4i", 0.2923, 0, 0.8827], ["O", "8j", 0.0224, 0.2632, 0.2962]]}}, "values": {"formation_energy_eV_per_atom": -1.151, "energy_above_hull_meV_per_atom": 0, "cohesive_energy_eV_per_atom": 4.23, "band_gap_eV": 1.6, "gap_is_direct": false, "least_direct_gap_eV": 1.66, "density_g_per_cm3": 4.48, "volume_Å3_per_atom": 12.43, "magnetic_order": "none", "dimensions_of_bonding": 3, "is_polar": false, "nearest_neighbours_Å": {"S–O": 1.44, "Rh–O": 2.02, "Ag–O": 2.47}, "neighbours": {"Ag": "6 O (2 at 2.47 and 4 at 2.54 Å)", "Rh": "6 O (2 at 2.02 and 4 at 2.04 Å) [RhO₆ octahedron, angles 84 to 96°]", "S": "4 O (1 at 1.44, 1 at 1.48 and 2 at 1.51 Å)", "O1": "1 S at 1.48 Å and 1 Rh at 2.02 Å (S–O–Rh 134°)", "O2": "1 S at 1.44 Å and 1 Ag at 2.47 Å (S–O–Ag 138°)", "O3": "1 S at 1.51 Å, 1 Rh at 2.04 Å (S–O–Rh 130°) and 1 Ag at 2.54 Å"}, "shortest_distances_of_other_pairs_Å": {"Ag–Rh": 3.64}, "lowest_mixture_of_other_formulas": [{"formula": "Rh2(SO4)3", "space_group": "R-3", "share_of_atoms": 0.708, "formation_energy_eV_per_atom": -1.198, "structure_is_from": "OQMD"}, {"formula": "Ag2SO4", "space_group": "Fddd", "share_of_atoms": 0.292, "formation_energy_eV_per_atom": -0.986, "structure_is_from": "the Materials Project"}], "energy_above_that_mixture_meV_per_atom": -15}, "notes_on_the_results": {"notes": ["A learned potential took the relaxation's first steps, and DFT finished it. Its relaxation looked for no distortion of lower symmetry, except any that an order of spins or orbitals brings. A separate calculation of its harmonic phonons, in the same method, gave an imaginary mode. That may mean that the crystal would distort at 0 K. These values are for the structure as given.", "No moments survive from a start with parallel spins.", "The band gap is indirect, from a point near k = (0, 0.53, 0.01) to the zone-boundary point k = (0.5, 0.5, −0.5). The least direct gap lies at a point near k = (0.27, 0.51, 0.1). Here k is in the reciprocal axes of the conventional cell."]}, "run_times": {"relaxation_and_ground_state": ["The learned potential PET-MAD, first guess at the structure, which DFT may not use (12 atoms): 15 s on 4 vCPUs (Intel Xeon).", "r²SCAN single point, 2 runs (12 atoms): 12 s (60 k-points, spin-polarised) and 15 s (288 k-points) on 4 vCPUs.", "r²SCAN relaxation (12 atoms, 60 k-points, 8 steps): 14 s on 4 vCPUs (AMD EPYC).", "r²SCAN single point with band energies (12 atoms, 64 k-points, bands at 127 k-points): 6 s on 16 vCPUs (AMD EPYC).", "r²SCAN single point with band energies, 2 runs (12 atoms, 64 k-points): 13 s (bands at 30 k-points) and 18 s (bands at 60 k-points) on 4 vCPUs.", "Together these used 7.4 vCPU-minutes."]}}